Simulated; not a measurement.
{"formula": "AuInGa2", "space_group": "R3m", "property": "Mössbauer parameters", "of": {"nucleus": "197Au"}, "method": {"name": "r²SCAN", "program": "dft", "known_error": "Those of linear gold(I) were 11 to 38% too small, and those of square-planar gold(III) up to 1.9 mm/s off, most of all where the measured one is near zero."}, "notes": ["Spin–orbit coupling is left out, which can move the gradients at and beside Au and In. In our tests it moved some heavy elements' by next to nothing, and Bi's in Bi₂Se₃ by over half.", "The line was fitted to shifts from −1.47 to +2.45 mm/s, so one outside that range may be further off."], "values": {"sites": {"Au": {"isomer_shift_mm_per_s": null, "quadrupole_splitting_mm_per_s": 1.37, "Vzz_1e21_V_per_m2": 12.9, "asymmetry": 0, "Vzz_axis": "along c (towards a neighbouring In)"}}}, "structure": {"cell": {"a": 4.289, "c": 15.953}, "sites": [["Au", "3a", 0, 0, 0], ["In", "3a", 0, 0, 0.178], ["Ga", "3a", 0, 0, 0.3955], ["Ga", "3a", 0, 0, 0.6033]], "relaxed_in": "r²SCAN", "starting_structure": "a calculated one from the Alexandria database"}, "ground_state": {"method": "r²SCAN", "program": "dft", "energy_above_hull_meV_per_atom": 134, "magnetic_order": "none"}, "notes_on_the_results": {"notes": ["The parameters are for atoms at rest. Velocities are for the γ ray of 77.3 keV. The splitting has the sign of eQVzz, for the ground level's tabulated quadrupole moment Q of +547 mb (Stone, IAEA, INDC(NDS)-0833, 2021).", "At Au the isomer shift comes out as +4.01 mm/s.", "By Löwdin's projections in the DFT code, Au's d orbitals hold 9.55 electrons, and dxy + dx²−y² − (dxz + dyz)/2 − dz² is −0.04, with z along the axis of Vzz. These counts move charge from anions to cations, so they compare only between sites with like neighbours, and to about 0.03 electron. A positive imbalance makes Vzz more positive, but uneven p orbitals, which aren't counted, often outweigh it.", "The isomer shift is against a source in Pt, from the density at the nucleus by a straight line that is fitted to the measured shifts of 12 sites. It misses those by nearly a fifth of their range, so the shift isn't given as a value."]}, "run_times": {"this_property": ["r²SCAN single point with electric field gradients (4 atoms, 16,000 k-points): 3.4 min on 4 vCPUs (Intel Xeon).", "r²SCAN single point with electric field gradients on a coarser k-mesh as a check (4 atoms, 5,400 k-points): 43 s on 4 vCPUs (Intel Xeon).", "r²SCAN single point (4 atoms, 2,560 k-points): 51 s on 4 vCPUs (Intel Xeon).", "Together these used 20 vCPU-minutes."]}}